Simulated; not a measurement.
{"formula": "BaZrO3", "space_group": "Pm-3m", "property": "an insulator's quasiparticle gap, as photoemission measures it", "method": {"name": "a repeat of G₀W₀, starting from the crystal as relaxed in r²SCAN", "program": "VASP 6.6.1", "settings": {"start": "r²SCAN"}, "as_run": ["G₀W₀ was repeated only on a coarser k-mesh and with the smaller bases, with no estimate of the repeat's own error. The corrections for finer meshes and for the largest basis are our DFT code's in both results, and are unchecked."], "by_quantity": ["band gap, least direct gap: G₀W₀ from r²SCAN"], "the_first_calculation_in_general": "One step of many-body perturbation theory corrects a starting functional's band edges for screened exchange and correlation. Excitons, phonons and spin–orbit coupling, which usually lower absorption edges, are left out. Started from r²SCAN it averaged 0.1 eV above 24 simple solids' measured gaps, and started from HSE06 0.3, scattering by 0.2. From r²SCAN, shallow filled d levels left gaps too narrow, by 1.4 eV in CuCl and 0.5 in ZnO, probably partly because our basis is incomplete. Our DFT code calculates the quasiparticle levels. Our own scripts extrapolate them in plane waves and k-points, interpolate the corrections onto the crystal's denser bands, and for heavy atoms may estimate spin–orbit coupling from its effect in r²SCAN."}, "notes": ["VASP repeated G₀W₀ from r²SCAN on the ground state's structure, with its own PAW files, on 32 k-points. VASP also repeated the runs that extrapolate the basis, up to a cutoff of 260 eV in the screening, on a coarse mesh. The corrections for finer meshes and higher cutoffs are our DFT code's."], "caution": "Some of these results are doubtful; see the notes after them.", "values": {"band_gap_by_G₀W₀_from_r²SCAN_in_eV": 5.14, "least_direct_gap_by_G₀W₀_from_r²SCAN_in_eV": 5.46, "excess_of_the_least_direct_gap_over_the_band_gap_by_G₀W₀_from_r²SCAN_in_eV": 0.32}, "structure": {"cell": {"a": 4.205}, "sites": [["Ba", "1a", 0, 0, 0], ["Zr", "1b", 0.5, 0.5, 0.5], ["O", "3c", 0, 0.5, 0.5]], "relaxed_in": "r²SCAN", "starting_structure": "a measured one from the Crystallography Open Database"}, "notes_on_the_results": {"notes": ["Band gap by G₀W₀: 5.14 eV with VASP's runs in place of those of our DFT code, against 5.16 from our DFT code alone. The least direct gap is 5.46 eV, against 5.47.", "G₀W₀ was repeated only on a coarser k-mesh and with the smaller bases, with no estimate of the repeat's own error. The corrections for finer meshes and for the largest basis are our DFT code's in both results, and are unchecked."]}, "run_times": {"this_calculation": ["VASP, G₀W₀@r²SCAN quasiparticle energies with their ground state, 4 runs (5 atoms): from 43 s (2×2×2 k-mesh, 384 bands, 165 eV screening cutoff) to 2.4 min (2×2×2 k-mesh, 736 bands, 260 eV screening cutoff) on 16 vCPUs (AMD EPYC), summing to 5.2 min."]}}